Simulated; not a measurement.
{"material": "amorphous SiO₂/largely crystalline HfO₂ with an oxide layer of 50% Al and 50% Ba", "family": "dipole layers between amorphous silica and largely crystalline hafnia", "design": {"dopant": "Ba", "codopant": "Al", "share": 50}, "added_cations_1e14_per_cm2": {"Al": 3.63, "Ba": 3.63}, "method": "Learned potentials made this structure. NEP89 quenched the two films, and PET-MAD relaxed them, and then, with every mass set to 25 u, melted the middle of the stack at 5000 K, held it at 3200 K for 4.5 ps, cooled it to 1400 K in 9 ps and then to 100 K, and relaxed it. r²SCAN at 500 eV (PAW, Γ point, dipole correction) then relaxed it for up to 12 steps, towards 0.12 eV/Å. Atoms tagged 0 stayed where the potentials put them, and those tagged 2 moved as one body. The undoped stacks' and crystalline oxides' values were calculated beforehand in the DFT code, with the same PAW files. A threshold shift is the vacuum step of a blank, which is the same stack with a layer of HfO₂, less this stack's.", "check_against_measurements": "This method missed its check: for six elements, differences between mean shifts were 0.32 V off, where 0.25 was allowed and predicting no change gives 0.44. That supports a large change's direction, and not its size. The other quantities are unchecked. Measured with Al alone, in other stacks: +40 mV for each 10¹⁴/cm² (Suarez-Segovia et al., IEEE Electron Device Letters), and +0.12 V for 0.56 nm of its oxide (Zheng et al., IEEE Transactions on Electron Devices, 2022). No measured shift was compared for Ba.", "limits": "There is no silicon channel, gate metal or fixed charge, and the layer was put at the interface by hand. The potentials have no explicit long-range electrostatics. PET-MAD's energies favour large dipoles more than r²SCAN's do, so it probably exaggerates differences between layers. The slab's free faces can set its gap. The melt's height is fixed by an assumed volume for each oxide, which the added thickness mostly repeats.", "note": "This is one small glass. Its step scatters from glass to glass by 0.6 to 1.2 V, depending on the layer, so only the mean of many is a prediction. A state's shares are as the DFT code divides it among the atoms, and another division would give other shares.", "zero_of_the_shifts": "The blank only adds HfO₂ to HfO₂, which should shift nothing, yet its vacuum step lies 0.26 ± 0.05 V from that of the stack with no layer, for an unknown cause. So the zero of these shifts is unsure by about that much, and those from the blank were mostly more negative than the measured ones.", "threshold_shift_of_all_cells_V": {"mean": -0.695, "standard_error": 0.081, "cells": 128, "mean_from_the_stack_with_no_layer": -0.43}, "r2SCAN": {"vacuum_step_hafnia_less_silica_eV": -1.032, "slab_gap_eV": 3.877, "highest_filled_state_shares": {"Si": 0.01, "O": 0.95, "Hf": 0.02, "Al": 0.01, "Ba": 0.01}, "lowest_empty_state_shares": {"Si": 0.0, "O": 0.41, "Hf": 0.57, "Al": 0.01, "Ba": 0.01}, "threshold_shift_V": -0.373, "largest_force_left_eV_per_angstrom": 0.045, "dopants": {"Al": {"effective_coordination_number": 4.6, "oxygen_bond_angstrom": 1.84, "share_of_its_oxygens_on_Si": 0.12, "share_of_its_oxygens_on_Hf": 0.88}, "Ba": {"effective_coordination_number": 5.43, "oxygen_bond_angstrom": 2.726, "share_of_its_oxygens_on_Si": 0.43, "share_of_its_oxygens_on_Hf": 0.61}}, "Si_O_Si_bridges": 44, "oxygens_on_one_Si": 7, "O_O_bonds": 0}, "structure_from_the_learned_potentials": {"cell_angstrom": [10.5, 10.5, 29.0], "elements": "Si O Si O O Si Si O Si O O O O Si O Si O O O O Si O Si O O Si Si Si O O O O Si O O Si O O O Si O O O Si O Si O O O O O O O Si Si O O O O O O O Si Si Si O Si O O Si O O O Hf O O O Hf Hf O Hf O O O O O O O O O O Hf O O O Hf O O O Hf O O O O O Hf O O O Hf O Hf O Hf Hf O Hf O O O O O Hf Hf O Hf Hf O O O Hf O Hf Hf O O Hf O O O Hf O Hf Hf O Al O Al Ba O O O Ba Al O O Ba Ba Al O O O", "tags": "000011000110111111111010000111101010110101001101010011001110000000001100122111212212122122211111112122112221221221221211122211112212211221222111111111111111111111", "positions_angstrom": [[4.75, 7.036, 8.702], [2.42, 5.132, 5.957], [0.911, 1.338, 6.222], [9.968, 1.146, 5.452], [6.459, 0.119, 12.384], [7.49, 5.784, 9.414], [4.015, 5.354, 6.334], [6.361, 6.863, 8.912], [9.177, 10.267, 5.886], [10.261, 8.325, 9.846], [4.565, 1.878, 11.44], [8.077, 5.046, 8.055], [0.18, 1.973, 12.368], [3.541, 0.856, 10.528], [6.901, 4.653, 10.416], [1.254, 7.627, 13.156], [2.955, 4.331, 10.541], [8.405, 8.988, 11.643], [4.338, 0.8, 9.135], [2.207, 8.69, 9.438], [1.626, 4.54, 9.55], [4.184, 5.686, 7.943], [3.12, 8.42, 10.741], [8.884, 2.545, 8.167], [4.571, 6.675, 5.546], [6.017, 2.934, 6.309], [1.333, 4.062, 6.55], [6.252, 1.48, 11.546], [2.399, 7.723, 11.99], [7.491, 5.202, 13.093], [3.647, 9.885, 11.246], [9.097, 10.41, 7.526], [0.518, 2.034, 10.851], [2.568, 8.235, 5.565], [2.079, 1.468, 10.523], [8.727, 3.839, 7.194], [1.343, 8.941, 14.078], [6.765, 1.226, 10.019], [7.56, 3.459, 6.105], [9.352, 7.803, 11.077], [10.188, 4.301, 6.557], [6.883, 2.758, 12.258], [1.618, 2.688, 5.716], [0.97, 7.788, 8.918], [1.259, 6.159, 9.292], [7.746, 9.701, 12.961], [4.386, 8.223, 7.642], [8.621, 0.087, 13.972], [6.209, 0.022, 7.561], [9.972, 1.06, 9.995], [0.701, 8.116, 7.383], [10.209, 9.089, 5.365], [0.497, 3.597, 10.252], [3.668, 3.734, 11.889], [6.171, 10.5, 5.931], [0.667, 1.459, 7.821], [8.542, 6.588, 10.372], [5.024, 4.535, 12.175], [4.244, 7.394, 10.196], [5.818, 1.536, 5.47], [7.659, 10.104, 5.355], [1.819, 3.884, 8.072], [4.148, 8.184, 6.02], [5.887, 1.155, 8.671], [1.2, 8.951, 6.079], [4.926, 4.071, 5.917], [9.696, 1.158, 8.411], [5.078, 9.391, 5.43], [10.298, 7.354, 12.37], [6.668, 4.403, 12.023], [1.77, 10.483, 6.091], [5.759, 2.565, 7.88], [3.958, 9.463, 17.926], [4.2, 2.478, 23.22], [0.2, 9.482, 21.632], [6.563, 4.18, 19.953], [2.696, 4.602, 16.152], [5.175, 9.551, 19.575], [6.866, 7.728, 22.118], [1.51, 6.309, 14.075], [4.202, 5.976, 23.219], [3.057, 0.728, 23.642], [1.354, 0.7, 19.898], [5.499, 7.726, 23.59], [1.667, 5.961, 18.241], [0.202, 5.98, 21.632], [5.45, 9.48, 21.634], [1.308, 7.767, 20.009], [0.247, 4.228, 23.587], [7.976, 2.478, 21.829], [7.978, 5.978, 21.827], [2.524, 4.05, 18.067], [6.93, 6.132, 18.371], [4.454, 6.609, 15.039], [6.225, 0.22, 15.641], [5.295, 6.02, 19.572], [9.285, 4.183, 19.828], [1.293, 9.386, 18.022], [8.306, 4.228, 23.64], [10.462, 5.844, 19.347], [5.447, 2.479, 21.633], [3.058, 7.729, 23.641], [7.632, 9.797, 17.936], [4.082, 7.752, 19.891], [0.197, 2.477, 21.629], [9.452, 2.477, 23.216], [3.056, 4.229, 23.645], [8.963, 2.34, 18.022], [5.498, 4.227, 23.589], [9.454, 9.477, 23.22], [6.577, 0.709, 19.982], [9.451, 5.977, 23.217], [0.25, 0.729, 23.589], [7.919, 4.152, 18.238], [1.615, 4.228, 22.116], [2.728, 9.479, 21.83], [2.594, 0.674, 18.111], [5.45, 5.978, 21.632], [7.258, 7.743, 16.524], [9.311, 0.57, 19.666], [1.311, 4.102, 19.896], [8.308, 0.73, 23.644], [4.202, 9.478, 23.219], [6.865, 0.728, 22.118], [9.462, 5.36, 17.621], [10.484, 9.422, 19.566], [5.868, 6.284, 16.409], [6.56, 2.33, 18.044], [2.725, 2.479, 21.831], [2.729, 5.977, 21.83], [5.164, 2.482, 19.464], [5.498, 0.73, 23.591], [1.614, 0.727, 22.115], [2.673, 7.757, 18.361], [4.03, 0.76, 19.724], [7.977, 9.478, 21.836], [1.617, 7.728, 22.116], [3.829, 2.354, 17.754], [8.308, 7.725, 23.644], [0.249, 7.729, 23.588], [6.864, 4.228, 22.116], [6.87, 4.594, 16.292], [7.896, 9.635, 15.71], [10.438, 2.42, 19.486], [2.904, 3.212, 13.135], [1.137, 9.191, 15.923], [2.186, 0.214, 16.062], [2.729, 6.203, 15.4], [1.014, 2.168, 14.566], [2.271, 7.741, 16.276], [4.095, 4.324, 19.393], [9.338, 7.749, 19.121], [4.306, 9.292, 14.742], [7.713, 7.927, 18.388], [7.192, 8.558, 14.006], [6.628, 8.018, 19.872], [5.439, 2.563, 15.546], [9.021, 6.226, 14.77], [7.826, 0.962, 18.654], [9.868, 9.138, 16.056], [1.274, 2.403, 17.9], [4.384, 6.44, 17.748]]}, "structure_after_r2SCAN": {"cell_angstrom": [10.5, 10.5, 29.0], "elements": "Si O Si O O Si Si O Si O O O O Si O Si O O O O Si O Si O O Si Si Si O O O O Si O O Si O O O Si O O O Si O Si O O O O O O O Si Si O O O O O O O Si Si Si O Si O O Si O O O Hf O O O Hf Hf O Hf O O O O O O O O O O Hf O O O Hf O O O Hf O O O O O Hf O O O Hf O Hf O Hf Hf O Hf O O O O O Hf Hf O Hf Hf O O O Hf O Hf Hf O O Hf O O O Hf O Hf Hf O Al O Al Ba O O O Ba Al O O Ba Ba Al O O O", "tags": "000011000110111111111010000111101010110101001101010011001110000000001100122111212212122122211111112122112221221221221211122211112212211221222111111111111111111111", "positions_angstrom": [[4.75, 7.036, 8.702], [2.42, 5.132, 5.957], [0.911, 1.338, 6.222], [9.968, 1.146, 5.452], [6.19, 0.125, 12.168], [7.456, 5.752, 9.388], [4.015, 5.354, 6.334], [6.361, 6.863, 8.912], [9.177, 10.267, 5.886], [10.213, 8.367, 9.747], [4.483, 1.992, 11.318], [8.077, 5.046, 8.055], [0.141, 2.033, 12.326], [3.474, 0.874, 10.471], [6.843, 4.633, 10.382], [1.031, 7.659, 12.943], [2.886, 4.298, 10.548], [8.16, 9.025, 11.351], [4.348, 0.755, 9.131], [2.192, 8.73, 9.383], [1.589, 4.542, 9.543], [4.184, 5.686, 7.943], [3.076, 8.449, 10.696], [8.884, 2.545, 8.167], [4.571, 6.675, 5.546], [6.017, 2.934, 6.309], [1.333, 4.062, 6.55], [6.174, 1.56, 11.47], [2.269, 7.726, 11.87], [7.392, 5.276, 13.028], [3.546, 9.926, 11.244], [9.097, 10.41, 7.526], [0.467, 2.062, 10.813], [2.568, 8.235, 5.565], [2.026, 1.501, 10.448], [8.727, 3.839, 7.194], [1.109, 8.99, 13.819], [6.78, 1.341, 9.983], [7.56, 3.459, 6.105], [9.202, 7.872, 10.902], [10.188, 4.301, 6.557], [6.798, 2.784, 12.265], [1.618, 2.688, 5.716], [0.97, 7.788, 8.918], [1.255, 6.171, 9.296], [7.47, 9.674, 12.685], [4.386, 8.223, 7.642], [8.311, 0.073, 13.71], [6.209, 0.022, 7.561], [9.941, 1.049, 9.991], [0.701, 8.116, 7.383], [10.209, 9.089, 5.365], [0.421, 3.615, 10.193], [3.648, 3.652, 11.843], [6.171, 10.5, 5.931], [0.667, 1.459, 7.821], [8.53, 6.558, 10.275], [4.951, 4.536, 12.136], [4.227, 7.436, 10.184], [5.818, 1.536, 5.47], [7.659, 10.104, 5.355], [1.819, 3.884, 8.072], [4.148, 8.184, 6.02], [5.887, 1.155, 8.671], [1.2, 8.951, 6.079], [4.926, 4.071, 5.917], [9.696, 1.158, 8.411], [5.078, 9.391, 5.43], [10.081, 7.462, 12.21], [6.59, 4.434, 11.992], [1.77, 10.483, 6.091], [5.759, 2.565, 7.88], [3.464, 9.463, 17.568], [3.656, 2.474, 22.828], [-0.344, 9.478, 21.24], [6.052, 4.169, 19.556], [2.222, 4.593, 15.831], [4.657, 9.545, 19.209], [6.322, 7.724, 21.726], [1.187, 6.302, 13.813], [3.659, 5.973, 22.827], [2.513, 0.725, 23.25], [0.832, 0.692, 19.516], [4.955, 7.723, 23.198], [1.177, 5.966, 17.888], [-0.342, 5.976, 21.24], [4.907, 9.477, 21.242], [0.78, 7.792, 19.624], [-0.296, 4.224, 23.195], [7.432, 2.474, 21.437], [7.435, 5.975, 21.435], [2.045, 4.064, 17.76], [6.49, 6.123, 18.006], [4.055, 6.599, 14.675], [5.84, 0.197, 15.312], [4.82, 6.021, 19.174], [8.773, 4.181, 19.442], [0.797, 9.398, 17.642], [7.763, 4.224, 23.248], [9.954, 5.845, 18.969], [4.904, 2.476, 21.241], [2.515, 7.725, 23.249], [7.285, 9.784, 17.577], [3.58, 7.733, 19.522], [-0.347, 2.473, 21.237], [8.908, 2.473, 22.825], [2.512, 4.225, 23.253], [8.487, 2.321, 17.621], [4.954, 4.223, 23.197], [8.911, 9.473, 22.828], [6.068, 0.68, 19.585], [8.908, 5.973, 22.825], [-0.294, 0.725, 23.197], [7.419, 4.122, 17.856], [1.071, 4.225, 21.724], [2.185, 9.475, 21.438], [2.107, 0.684, 17.774], [4.907, 5.974, 21.24], [6.809, 7.753, 16.188], [8.801, 0.601, 19.333], [0.798, 4.106, 19.523], [7.765, 0.726, 23.252], [3.658, 9.475, 22.827], [6.321, 0.724, 21.727], [9.007, 5.322, 17.226], [9.951, 9.429, 19.172], [5.462, 6.264, 16.023], [6.088, 2.301, 17.692], [2.182, 2.475, 21.439], [2.186, 5.973, 21.438], [4.668, 2.477, 19.087], [4.955, 0.726, 23.199], [1.071, 0.724, 21.723], [2.178, 7.762, 18.021], [3.524, 0.759, 19.369], [7.433, 9.475, 21.444], [1.073, 7.724, 21.724], [3.346, 2.366, 17.403], [7.764, 7.722, 23.252], [-0.294, 7.726, 23.196], [6.321, 4.224, 21.724], [6.364, 4.531, 15.979], [7.517, 9.623, 15.394], [9.932, 2.419, 19.103], [2.945, 3.109, 13.129], [0.743, 9.216, 15.611], [1.755, 0.263, 15.75], [2.373, 6.206, 15.132], [0.802, 2.45, 14.551], [1.867, 7.742, 15.964], [3.6, 4.332, 19.052], [8.839, 7.718, 18.758], [3.922, 9.307, 14.4], [7.228, 7.914, 18.024], [6.878, 8.529, 13.685], [6.116, 8.018, 19.469], [4.975, 2.533, 15.18], [8.91, 6.35, 14.7], [7.34, 0.961, 18.282], [9.482, 8.959, 15.69], [0.794, 2.421, 17.532], [3.936, 6.427, 17.352]]}, "run_times": ["melt and quench of 2 cells with the learned potential PET-MAD, 64 runs (162 atoms): 2,515 to 5,271 s each on 4 vCPUs (AMD EPYC, Intel Xeon).", "r²SCAN relaxation, 128 runs (162 atoms): 84 to 915 s each on 16 vCPUs (AMD EPYC, Intel Xeon).", "HSE06 single point, 4 runs (162 atoms): 379 to 1,149 s each on 16 vCPUs (AMD EPYC, Intel Xeon)."]}